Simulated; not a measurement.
{"formula": "CsAgF2", "space_group": "Cmcm", "property": "band gap", "method": {"name": "HSE06, without phonons or spin–orbit coupling, but for the values that name the coupling", "program": "dft", "known_error": "In our tests on 80 compounds of Cu or Ag, HSE06 missed the measured gap by 0.35 eV on average, and was usually too narrow."}, "notes": ["Coordinates of k are in the reciprocal axes of the conventional cell."], "values": {"band_gap_eV": 3.21, "gap_type": "indirect", "valence_top_at": "zone-boundary point k = (0.5, 0.5, 0.5)", "conduction_bottom_at": "Γ", "least_direct_gap_eV": 3.91, "least_direct_gap_at": "Γ", "band_gap_with_spin_orbit_eV": 3.17}, "structure": {"cell": {"a": 3.774, "b": 17.531, "c": 4.856}, "sites": [["Cs", "4c", 0, 0.0815, 0.25], ["Ag", "4c", 0, 0.3009, 0.25], ["F", "4c", 0, 0.4307, 0.25], ["F", "4c", 0, 0.7152, 0.25]], "relaxed_in": "r²SCAN", "starting_structure": "a calculated one from the Open Quantum Materials Database"}, "ground_state": {"method": "r²SCAN", "program": "dft", "energy_above_hull_meV_per_atom": 45, "band_gap_eV": 1.85, "magnetic_order": "none"}, "notes_on_the_results": {"notes": ["The gap with spin–orbit coupling is HSE06's, less the 0.04 eV that the coupling takes from the gap in r²SCAN on this structure."]}, "run_times": {"this_property": ["HSE06 single point with band energies (8 atoms, 72 k-points, bands at 4 k-points): 14 s on 16 vCPUs (Intel Xeon).", "r²SCAN+SOC single point with band energies (8 atoms, 60 k-points, with a search for the band edges over many further k-points): 7 s on 16 vCPUs (AMD EPYC).", "Together these used 5.6 vCPU-minutes.", "Of these, the runs added for a study of the band edges with spin–orbit coupling (methods run: r²SCAN+SOC) used 1.9 vCPU-minutes.", "A calculation may also rest on runs that weren't added for it."]}}